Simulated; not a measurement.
{"material": "P6/mmm CoSn(0001) on I4/mmm WSi₂(110)", "family": "joints between two conductors", "design": {"substrate": "WSi2", "film": "CoSn", "fit": 1}, "method": "One abrupt interface between two stoichiometric slabs in vacuum, at 0 K, with the film strained to the substrate. Indices are on the axes of each space group's standard setting. Each crystal was relaxed beforehand in r²SCAN+rVV10 in VASP. The learned potential PET-MAD ranked its faces and endings, and with D3 chose the arrangement, and but for magnetic metals and some other magnets set the film's thinning and inner displacements and each slab's far face, which DFT holds as they are. r²SCAN+rVV10 in our DFT code (PAW, 480 eV, dipole correction) relaxed up to 6 Å on each side of the interface, and the same atoms of each slab alone, for up to three pairs of endings. The values are those of the pair with the highest work of separation less the cost of its two cuts, which is the potential's less what the bare slabs gain in DFT.", "check_against_measurements": {"summary": "The works were compared with published values for 30 pairs. The 6 pairs of solid elements, whose values rest on estimated surface energies, were 0.27 J/m² off (root mean square), but the 24 of a metal on a carbide, nitride or boride, mostly measured as liquid drops and then raised by 28% (the median by which the solid metals' calculated surface energies exceed their liquids' measured surface tensions), were 1.3 J/m² too high on average, and their differences hardly beat predicting none (1.15 against 1.26 J/m²). The work functions of 41 faces, nearly all of elements, were 0.31 eV off, and 0.11 eV too low on average. Works between other compounds, and the distance, are unchecked. About a fifth of the library was added after this comparison: most of its magnets, ordered alloys and semimetals, every crystal of over 24 atoms, and those with Pr, Nd or a noble gas.", "properties": {"work of separation": {"bar": "missed, with an error in a change of 1.18 J/m², against a bar of 0.45 and 1.44 for predicting no change", "least_change_taken_as_resolved": "1.45 J/m²"}, "contact potential": {"bar": "missed, with an error in a change of 0.41 eV, against a bar of 0.30 and 0.82 for predicting no change", "least_change_taken_as_resolved": "0.45 eV"}}}, "warnings": ["CoSn is taken to have no magnetic order, and so has no spin here, whether or not r²SCAN would give it a moment.", "Nothing tests how far the two crystals would react in time, or whether this interface could be grown. Other faces, endings or oxygen contents can give very different values."], "substrate": {"formula": "WSi2", "space_group": "I4/mmm", "lattice_lengths_A": [3.204, 3.204, 7.795], "face": "(110)", "cells_in_the_ending": 1, "outer_planes_before_relaxing": "WSi₂, WSi₂ at 2.3 Å", "on_the_relaxed_bare_face": "each element's outermost atom lies at a depth of 0.0 Å for Si and 0.1 Å for W", "bare_work_function_eV": 4.33}, "film": {"formula": "CoSn", "space_group": "P6/mmm", "lattice_lengths_A": [5.231, 5.231, 4.174], "face": "(0001)", "cells_in_the_ending": 1, "outer_planes_before_relaxing": "Co₃Sn, Sn₂ at 2.1 Å", "on_the_relaxed_bare_face": "each element's outermost atom lies at a depth of 0.0 Å for Sn and 0.4 Å for Co", "note": "The lattice lengths are the unstrained crystal's, and the bare levels the strained film's.", "bare_work_function_eV": 4.74}, "fit": "3 cells of CoSn(0001) on 4 of WSi₂(110), with [01-10] along [1-11], in 70.6 Å² and 126 atoms; the film is strained by +0.0% and −0.7% in the plane and +0.2% along its normal", "values": {"work_of_separation_J_per_m2": 4.5, "shortest_distance_across_A": 2.33, "contact_potential_eV": 0.41}, "standard_errors": {}, "definitions": {"work_of_separation_J_per_m2": "The energy to part the interface into two relaxed slabs, with the film still strained.", "shortest_distance_across_A": "The shortest distance between an atom of the substrate and one of the film.", "contact_potential_eV": "The film's work function less the substrate's, on the bare faces that join."}, "search": ["the learned potential PET-MAD, with D3's dispersion, relaxed 30 placings of 3 pairs of endings, and has a work of separation of 4.73 J/m² for this one", "WSi₂ ends, before relaxing and in one cell of its face, in WSi₂, WSi₂ at 2.3 Å", "CoSn ends, before relaxing and in one cell of its face, in Co₃Sn, Sn₂ at 2.1 Å"], "other_endings": [], "bonding": "shortest distance across 2.33 Å (Co–Si, the film's atom first); contacts within 1.17 times their covalent radii and 0.7 Å of both atoms' shortest: Co–Si 25.5 per nm² at 2.33–2.47 Å, Co–W 12.7 per nm² at 2.53–2.62 Å, Sn–W 4.2 per nm² at 2.91–3.00 Å", "structure": {"cell_A": [[9.016, 0.0, 0.0], [-4.463, 7.834, 0.0], [0.0, 0.0, 38.4]], "symbols": "W Si Si W Si Si W Si Si W Si Si W Si Si W Si Si W Si Si W Si Si W Si Si W Si Si W Si Si W Si Si W Si Si W Si Si W Si Si W Si Si W Si Si W Si Si W Si Si W Si Si W Si Si W Si Si W Si Si W Si Si Sn Sn Co Co Co Sn Sn Sn Co Co Co Sn Sn Sn Co Co Co Sn Sn Sn Co Co Co Sn Sn Sn Co Co Co Sn Sn Sn Co Co Co Sn Sn Sn Co Co Co Sn Sn Sn Co Co Co Sn Sn Sn Co Co Co Sn", "substrate_atoms": 72, "positions_from_the_learned_potential_A": [[1.14, 1.96, 7.48], [-1.13, 3.28, 7.32], [3.41, 0.64, 7.32], [4.51, 0.0, 9.68], [2.26, 1.31, 9.6], [0.02, 2.61, 9.6], [1.14, 1.96, 11.88], [-1.12, 3.27, 11.88], [3.39, 0.65, 11.88], [0.05, 7.83, 14.13], [2.25, 1.31, 14.14], [0.02, 2.6, 14.14], [1.14, 1.96, 16.36], [-1.12, 3.26, 16.4], [3.39, 0.64, 16.4], [0.03, 0.04, 18.56], [2.29, 1.3, 18.67], [0.01, 2.64, 18.67], [-1.09, 5.88, 7.48], [-3.37, 7.2, 7.32], [1.18, 4.56, 7.32], [2.28, 3.92, 9.68], [0.03, 5.22, 9.6], [-2.21, 6.53, 9.6], [-1.09, 5.88, 11.88], [-3.35, 7.19, 11.88], [1.16, 4.57, 11.88], [2.28, 3.92, 14.12], [0.02, 5.23, 14.13], [-2.21, 6.52, 14.13], [-1.1, 5.87, 16.36], [-3.33, 7.18, 16.41], [1.14, 4.57, 16.37], [6.74, 3.93, 18.54], [0.04, 5.21, 18.66], [-2.21, 6.51, 18.74], [5.65, 1.96, 7.48], [3.37, 3.28, 7.32], [7.92, 0.64, 7.32], [0.0, 0.0, 9.68], [6.77, 1.31, 9.6], [4.52, 2.61, 9.6], [5.65, 1.96, 11.88], [3.39, 3.27, 11.88], [7.9, 0.65, 11.88], [4.55, 7.83, 14.13], [6.76, 1.31, 14.13], [4.53, 2.6, 14.13], [5.65, 1.94, 16.36], [3.41, 3.26, 16.37], [7.9, 0.66, 16.41], [0.08, 7.8, 18.54], [6.76, 1.3, 18.74], [4.52, 2.6, 18.66], [3.42, 5.88, 7.48], [1.14, 7.2, 7.32], [5.69, 4.56, 7.32], [-2.23, 3.92, 9.68], [4.54, 5.22, 9.6], [2.29, 6.53, 9.6], [3.42, 5.88, 11.88], [1.16, 7.19, 11.88], [5.67, 4.57, 11.88], [6.78, 3.91, 14.13], [4.53, 5.23, 14.13], [2.3, 6.52, 14.13], [3.42, 5.88, 16.36], [1.17, 7.18, 16.38], [5.66, 4.57, 16.38], [2.28, 3.92, 18.5], [4.51, 5.2, 18.65], [2.3, 6.49, 18.66], [-0.74, 3.87, 31.07], [-2.22, 6.49, 31.08], [5.29, 6.49, 28.93], [-1.47, 7.79, 28.93], [-1.49, 5.18, 28.94], [0.78, 6.48, 28.97], [-0.74, 3.87, 26.85], [-2.22, 6.49, 26.85], [5.29, 6.48, 24.77], [-1.47, 7.79, 24.77], [-1.48, 5.18, 24.78], [0.78, 6.48, 24.65], [-0.72, 3.87, 22.7], [-2.23, 6.48, 22.7], [5.28, 6.37, 20.55], [2.91, 0.01, 20.58], [-1.37, 5.23, 20.58], [0.75, 6.54, 21.2], [3.78, 6.48, 31.07], [6.76, 1.26, 31.08], [5.26, 1.26, 28.93], [7.52, 2.57, 28.93], [3.04, 7.79, 28.94], [0.75, 1.26, 28.97], [3.78, 6.48, 26.85], [6.76, 1.26, 26.85], [5.26, 1.26, 24.78], [7.52, 2.57, 24.77], [3.04, 7.79, 24.77], [0.75, 1.26, 24.65], [3.78, 6.47, 22.7], [6.76, 1.26, 22.7], [5.25, 1.38, 20.58], [-1.41, 2.51, 20.57], [2.95, 7.72, 20.56], [0.72, 1.22, 21.19], [3.75, 1.26, 31.07], [2.27, 3.88, 31.08], [0.76, 3.87, 28.93], [3.02, 5.18, 28.93], [3.01, 2.56, 28.94], [5.27, 3.87, 28.97], [3.75, 1.26, 26.85], [2.27, 3.87, 26.85], [0.77, 3.87, 24.77], [3.02, 5.17, 24.78], [3.01, 2.57, 24.77], [5.27, 3.87, 24.65], [3.74, 1.28, 22.7], [2.27, 3.87, 22.68], [0.77, 3.87, 20.55], [3.02, 5.17, 20.57], [3.0, 2.57, 20.54], [5.34, 3.88, 21.2]], "relaxed_positions_A": [[1.14, 1.96, 7.48], [-1.13, 3.28, 7.32], [3.41, 0.64, 7.32], [4.51, 0.0, 9.68], [2.26, 1.31, 9.6], [0.02, 2.61, 9.6], [1.14, 1.96, 11.88], [-1.12, 3.27, 11.88], [3.39, 0.65, 11.88], [0.05, 7.83, 14.14], [2.25, 1.31, 14.15], [0.02, 2.6, 14.15], [1.14, 1.95, 16.39], [-1.12, 3.27, 16.43], [3.4, 0.64, 16.43], [0.03, 0.05, 18.59], [2.27, 1.29, 18.72], [0.0, 2.62, 18.72], [-1.09, 5.88, 7.48], [-3.37, 7.2, 7.32], [1.18, 4.56, 7.32], [2.28, 3.92, 9.68], [0.03, 5.22, 9.6], [-2.21, 6.53, 9.6], [-1.09, 5.88, 11.88], [-3.35, 7.19, 11.88], [1.16, 4.57, 11.88], [2.28, 3.92, 14.13], [0.02, 5.23, 14.14], [-2.21, 6.53, 14.15], [-1.1, 5.87, 16.4], [-3.34, 7.18, 16.43], [1.14, 4.56, 16.39], [6.75, 3.94, 18.61], [0.04, 5.22, 18.71], [-2.21, 6.51, 18.77], [5.65, 1.96, 7.48], [3.37, 3.28, 7.32], [7.92, 0.64, 7.32], [0.0, 0.0, 9.68], [6.77, 1.31, 9.6], [4.52, 2.61, 9.6], [5.65, 1.96, 11.88], [3.39, 3.27, 11.88], [7.9, 0.65, 11.88], [4.55, 7.83, 14.14], [6.76, 1.31, 14.15], [4.53, 2.6, 14.14], [5.65, 1.95, 16.4], [3.4, 3.25, 16.39], [7.89, 0.65, 16.43], [0.08, 7.81, 18.61], [6.76, 1.3, 18.77], [4.51, 2.62, 18.71], [3.42, 5.88, 7.48], [1.14, 7.2, 7.32], [5.69, 4.56, 7.32], [-2.23, 3.92, 9.68], [4.54, 5.22, 9.6], [2.29, 6.53, 9.6], [3.42, 5.88, 11.88], [1.16, 7.19, 11.88], [5.67, 4.57, 11.88], [6.78, 3.92, 14.14], [4.53, 5.23, 14.14], [2.3, 6.52, 14.14], [3.41, 5.87, 16.38], [1.17, 7.18, 16.41], [5.66, 4.57, 16.41], [2.28, 3.92, 18.54], [4.48, 5.2, 18.69], [2.3, 6.46, 18.69], [-0.76, 3.85, 31.17], [-2.24, 6.46, 31.17], [5.27, 6.46, 29.02], [-1.49, 7.77, 29.02], [-1.51, 5.15, 29.03], [0.76, 6.46, 29.06], [-0.76, 3.85, 26.94], [-2.24, 6.46, 26.94], [5.27, 6.48, 24.86], [-1.48, 7.76, 24.86], [-1.53, 5.14, 24.87], [0.76, 6.45, 24.73], [-0.74, 3.84, 22.78], [-2.25, 6.46, 22.79], [5.24, 6.32, 20.59], [2.89, -0.03, 20.64], [-1.39, 5.19, 20.64], [0.72, 6.52, 21.25], [3.76, 6.46, 31.17], [6.74, 1.24, 31.17], [5.24, 1.24, 29.02], [7.5, 2.54, 29.02], [3.02, 7.77, 29.03], [0.73, 1.24, 29.06], [3.76, 6.46, 26.94], [6.75, 1.24, 26.94], [5.24, 1.21, 24.87], [7.49, 2.55, 24.86], [3.05, 7.78, 24.86], [0.73, 1.24, 24.76], [3.76, 6.44, 22.78], [6.74, 1.23, 22.79], [5.22, 1.35, 20.65], [-1.44, 2.49, 20.64], [2.91, 7.67, 20.6], [0.7, 1.17, 21.19], [3.73, 1.24, 31.17], [2.25, 3.85, 31.17], [0.75, 3.85, 29.02], [3.01, 5.15, 29.02], [2.99, 2.54, 29.03], [5.25, 3.85, 29.06], [3.73, 1.24, 26.94], [2.25, 3.85, 26.94], [0.75, 3.85, 24.86], [3.01, 5.15, 24.86], [2.99, 2.55, 24.86], [5.25, 3.84, 24.73], [3.72, 1.25, 22.79], [2.25, 3.85, 22.77], [0.76, 3.84, 20.62], [2.99, 5.13, 20.65], [2.97, 2.55, 20.61], [5.33, 3.84, 21.24]], "largest_force_eV_per_A": 0.025}, "run_times": ["structure search with the learned potential PET-MAD and D3 (126 atoms): 173 s on 16 vCPUs (AMD EPYC).", "r²SCAN+rVV10 relaxation of a slab in our DFT code, 3 runs (54 to 126 atoms): 40 to 244 s each on 16 vCPUs (AMD EPYC).", "r²SCAN+rVV10 single point of a slab in our DFT code, 3 runs (54 to 126 atoms): 55 to 267 s each on 16 vCPUs (AMD EPYC)."]}